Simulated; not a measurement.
{"material": "amorphous Al₃₂Zn₂₅P₂₃B₂₀ oxide", "nominal_atomic_percent": {"Al": 12.28, "B": 7.68, "O": 61.61, "P": 8.83, "Zn": 9.6}, "how_its_cells_were_made": "The learned potential PET-MAD-S 1.6 cooled 6 melts of about 102 atoms (starting temperature 3900 to 4200 K) at 110 K/ps, with its pressure corrected to DFT's, to 45% of their starting temperature, and then to 300 K in a few ps. VASP, in r²SCAN+rVV10 without spin, then relaxed each glass's atoms and volume at 0 K. Springs kept the hot anions from pairing. So fast a quench leaves more disorder than a real glass has, and the composition may really crystallise or unmix.", "cell": "Number 5 of 6. One cell's values scatter about the glass's.", "atoms_in_the_cell": {"Al": 13, "B": 8, "O": 64, "P": 9, "Zn": 10}, "structure": {"method": "A learned potential's quench, last relaxed in r²SCAN+rVV10 by our DFT code.", "cubic_cell_side_angstrom": 10.777, "positions_angstrom": {"Al": [[0.42, 10.05, 0.62], [9.54, 6.22, 10.04], [7.2, 6.8, 8.12], [3.63, 1.37, 5.14], [1.15, 1.85, 3.19], [10.12, 9.29, 3.41], [3.56, 9.54, 9.24], [3.48, 8.97, 1.45], [2.39, 1.92, 8.18], [7.05, 1.06, 7.3], [7.27, 4.36, 9.59], [4.48, 5.57, 9.13], [10.01, 7.1, 7.01]], "B": [[7.06, 5.97, 3.49], [0.39, 2.98, 7.74], [3.29, 10.19, 6.88], [3.61, 6.03, 1.2], [8.76, 3.12, 7.88], [1.56, 10.32, 5.03], [4.0, 7.68, 6.99], [7.73, 7.0, 5.67]], "O": [[5.75, 2.17, 7.42], [4.69, 2.05, 4.01], [3.11, 0.21, 8.19], [4.3, 9.78, 2.8], [7.1, 0.33, 3.26], [8.59, 1.75, 7.83], [8.71, 7.81, 6.12], [10.48, 3.4, 5.24], [1.63, 1.47, 1.54], [3.83, 5.64, 10.7], [2.0, 9.98, 6.27], [4.2, 10.67, 5.88], [0.34, 3.29, 0.35], [7.98, 6.34, 4.45], [8.06, 2.87, 4.55], [6.95, 8.32, 8.91], [0.48, 6.63, 9.97], [6.41, 3.04, 10.32], [3.46, 2.38, 6.64], [2.33, 8.3, 9.53], [0.01, 9.1, 9.95], [4.45, 9.48, 10.74], [10.05, 10.2, 1.92], [9.49, 7.71, 2.82], [6.49, 10.64, 8.43], [3.88, 8.97, 7.55], [7.33, 8.72, 1.88], [8.86, 9.83, 8.12], [3.7, 7.26, 1.7], [0.54, 7.93, 7.83], [0.2, 0.83, 10.46], [8.22, 2.09, 0.97], [7.51, 6.25, 2.18], [8.72, 4.76, 10.51], [10.12, 1.89, 3.32], [1.04, 5.82, 2.95], [6.26, 5.74, 9.22], [4.04, 6.62, 7.81], [1.97, 0.86, 4.49], [7.89, 10.12, 10.41], [4.27, 3.94, 8.37], [7.18, 0.45, 5.72], [8.96, 6.53, 8.4], [6.61, 9.03, 4.67], [5.9, 5.37, 3.73], [8.88, 7.35, 0.43], [0.63, 1.6, 7.8], [0.8, 9.54, 4.27], [5.89, 1.05, 0.95], [1.89, 9.5, 1.21], [5.19, 4.11, 5.97], [7.72, 3.95, 7.97], [4.09, 7.61, 5.63], [6.3, 3.29, 2.03], [1.57, 3.65, 7.6], [9.49, 4.29, 3.06], [6.68, 6.63, 6.46], [10.76, 6.11, 5.8], [10.02, 3.64, 7.97], [8.94, 10.01, 4.46], [2.78, 5.17, 4.68], [1.79, 3.42, 3.36], [3.26, 4.98, 2.13], [2.29, 2.15, 9.96]], "P": [[9.49, 3.14, 4.14], [1.13, 2.02, 0.18], [4.75, 3.24, 7.11], [2.2, 4.91, 3.26], [7.43, 10.29, 4.55], [7.6, 9.71, 8.97], [6.66, 2.38, 0.9], [0.86, 7.99, 9.32], [8.28, 7.57, 1.8]], "Zn": [[6.25, 9.81, 0.61], [1.25, 4.73, 5.98], [5.13, 0.72, 2.73], [10.15, 6.04, 3.97], [4.66, 9.11, 4.55], [9.42, 3.71, 1.19], [6.17, 3.35, 4.0], [4.69, 5.84, 5.18], [10.05, 0.45, 8.58], [8.69, 0.7, 2.2]]}}, "density": {"method": "The volume that VASP's r²SCAN+rVV10 gave after the learned potential's quench.", "known_error": "It was 4% from the measured density (root mean square) in 45 oxide glasses and dense films.", "g_per_cm3": 3.18}, "thermal_conductivity": {"method": "Calculated by the harmonic theory of Allen and Feldman, in r²SCAN+rVV10 without spin, by our plane-wave PAW DFT code. That relaxed the cell's atoms again at its volume, to 0.003 eV/Å, and found its force constants by perturbation theory, at 500 eV and Γ. They were interpolated to 4×4×4 wavevectors, with the long-ranged forces of the Born charges. A mode's diffusivity sums its couplings to the others by the heat flux, and we gave that sum's delta function a Gaussian's standard deviation of 1.4 meV, which is four spacings of the lower half of the modes. The modes have Bose–Einstein statistics, and the structure is frozen at every temperature. Anharmonicity, the long free paths of sound waves, any electrons' heat and a film's interfaces are left out.", "known_error": "It usually reads low, and it failed its check on films. For about 55 bulk oxide glasses at room temperature, it gave a median 0.8 of the measured value, and 0.65 to 1.1 for eight in ten. About a quarter of those were measured as diffusivities, which we multiplied by our own heat capacities. For 19 oxide and nitride films the median was 0.8 too, but that range was 0.5 to 1.6, and it predicted the changes between one laboratory's films no better than assuming none. In–Zn and In–Ga–Zn oxides read 0.45 to 0.75, and no oxide of Hf or Zr could be checked. Other temperatures are nearly unchecked, and the cold values can be much lower still, as Si₃N₄'s was at 100 K.", "at_300_k_w_per_m_k": 0.7, "along_x_y_and_z_at_300_k_w_per_m_k": [0.628, 0.701, 0.771], "by_temperature_w_per_m_k": {"100 K": 0.391, "150 K": 0.516, "200 K": 0.599, "250 K": 0.657, "300 K": 0.7, "400 K": 0.758, "500 K": 0.794, "600 K": 0.817}}, "dielectric_response": {"method": "Perturbation theory in r²SCAN+rVV10 by our DFT code, on a shifted 2×2×2 mesh, with the ions' part from the harmonic modes at Γ. One soft mode can dominate that part in a cell.", "known_error": "These weren't themselves checked against measurements. In 356 oxide cells both constants were a median 2% above those of a method in VASP, whose static constant erred by about 25% against measured oxides. That one was 1.6 to 1.8 times too high for five of nine films with much La or Zr, and only 0.4 to 0.6 of the four highest measured constants, those of Nb₂O₅, SrTa₂O₆, LaLuO₃ and a bismuth borate.", "electronic_dielectric_constant": 2.62, "static_dielectric_constant": 6.52, "mean_born_charges_e": {"Al": 2.81, "B": 2.2, "O": -1.65, "P": 3.4, "Zn": 2.1}}, "run_times": ["r²SCAN+rVV10 relaxation, perturbation theory with a field and Allen–Feldman sums in our DFT code (104 atoms): 460 s on 16 vCPUs (AMD EPYC)."]}